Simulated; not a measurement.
{"formula": "PbSe2", "space_group": "I4/mcm", "property": "electric field gradients and quadrupole couplings", "method": {"name": "r²SCAN+rVV10", "program": "dft", "known_error": "These runs use's own PAW data, which differ from the ground state's."}, "notes": ["The gradients are for atoms at rest. Vzz is the tensor's principal value of largest size.", "Spin–orbit coupling is left out, which can move the gradients at and beside Pb. In our tests it moved some heavy elements' by next to nothing, and Bi's in Bi₂Se₃ by over half.", "We haven't compared a gradient at Pb with measurement, so the known error doesn't cover it."], "caution": "Some of these results are doubtful; see the notes after them.", "values": {"sites": {"Pb": {"Vzz_1e21_V_per_m2": 2.98, "asymmetry": 0.0, "Vzz_axis": "along c"}, "Se": {"Vzz_1e21_V_per_m2": 49.8, "asymmetry": 0.08}}}, "structure": {"cell": {"a": 6.445, "c": 7.728}, "sites": [["Pb", "4a", 0, 0, 0.25], ["Se", "8h", 0.1303, 0.6303, 0]], "relaxed_in": "r²SCAN+rVV10", "starting_structure": "a calculated one from the Materials Project"}, "ground_state": {"method": "r²SCAN+rVV10", "program": "dft", "energy_above_hull_meV_per_atom": 31, "magnetic_order": "none"}, "notes_on_the_results": {"notes": ["By Löwdin's projections in the DFT code, Pb's p orbital along the axis of Vzz holds 0.52 electrons, and the two across it 0.54 each on average. These counts move charge from anions to cations, so they compare only between sites with like neighbours, and to about 0.03 electron. In our tests an imbalance of under 0.2 electron followed the gradient poorly.", "At Se, a coarser mesh of k-points may change the gradient by up to a quarter, or by 0.04 × 10²¹ V/m² where it is small.", "The remaining notes are on the crystal's structure and ground state.", "The ground state's bands, in r²SCAN+rVV10, touch or overlap only slightly, and that functional can close a real gap."]}, "run_times": {"this_property": ["r²SCAN+rVV10 single point with electric field gradients (6 atoms, 14×14×14 k-mesh): 38 s on 4 vCPUs (Intel Xeon).", "r²SCAN+rVV10 single point with electric field gradients on a coarser k-mesh as a check (6 atoms, 11×11×11 k-mesh): 49 s on 4 vCPUs (Intel Xeon).", "r²SCAN+rVV10 single point (6 atoms, 576 k-points): 15 s on 4 vCPUs (AMD EPYC).", "Together these used 6.8 vCPU-minutes."]}}